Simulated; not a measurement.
{"formula": "Mg2AsPO7", "space_group": "Cm", "property": "elastic stiffness", "method": {"name": "r²SCAN, from the stresses under small strains with the atoms relaxed, at 0 K", "program": "dft", "known_error": "In our tests of r²SCAN on semiconductors and insulators without moments, the bulk modulus was typically 6% from the measured one (167 crystals), and the shear modulus 4%, mostly too high (57)."}, "notes": ["The remaining notes are on the crystal's structure and ground state.", "The gap in r²SCAN is typically 20 to 30% too narrow, by our tests."], "caution": "Some of these results are doubtful; see the notes after them.", "structure": {"cell": {"a": 6.47, "b": 8.403, "c": 4.658, "beta": 103.44}, "sites": [["Mg", "4b", 0, 0.1895, 0], ["As", "2a", 0.2641, 0, 0.6014], ["P", "2a", 0.7204, 0, 0.4131], ["O", "2a", 0.1172, 0, 0.2572], ["O", "2a", 0.5204, 0, 0.5487], ["O", "2a", 0.8999, 0, 0.6963], ["O", "4b", 0.2201, 0.35, 0.2286], ["O", "4b", 0.2612, 0.1672, 0.7937]], "relaxed_in": "r²SCAN", "starting_structure": "a calculated one from the Open Quantum Materials Database"}, "values": {"bulk_modulus_GPa": null, "shear_modulus_GPa": null, "young_modulus_GPa": null, "poisson_ratio": null, "elastically_stable": null, "elastic_constants_GPa": null, "density_g_per_cm3": 3.59}, "ground_state": {"method": "r²SCAN", "program": "dft", "energy_above_hull_meV_per_atom": 7, "magnetic_order": "none"}, "notes_on_the_results": {"notes": ["A strain of about 1% moves atoms by up to 0.38 Å, too far for the stresses to be taken as linear in it, so there are no reliable elastic constants. The crystal is very soft along that motion, or unstable. Atoms of the site O2, counting that element's sites in the structure's order, move furthest, one of them roughly along b, under the strain ε₅ = −1.5%, ε₆ = +1.5% (x along a and y in the plane of a and b).", "A linear fit to the stresses all the same gives, in GPa, C₁₁ = 148, C₁₂ = 81.5, C₁₃ = 84.7, C₂₂ = 187, C₂₃ = 104, C₃₃ = 218, C₄₄ = 55.6, C₅₅ = 25.6, C₆₆ = 27.7, C₁₅ = 60.3, C₂₅ = −2.9, C₃₅ = 8.8, C₄₆ = −25.2 (atoms relaxed under strains of about 1%, x along a and y in the plane of a and b). By those the crystal would be mechanically unstable, but such a fit can't show that it is. These numbers may be far off, and don't count as results."]}, "run_times": {"this_property": ["r²SCAN relaxation in a fixed cell for the elastic constants, 8 runs (11 atoms, 160 k-points): from 13 s (6 steps) to 37 s (14 steps) on 16 vCPUs (AMD EPYC), summing to 3.2 min."]}}